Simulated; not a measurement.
{"formula": "WIr2", "space_group": "Pnma", "property": "optical response and colour of a metal", "method": {"name": "r²SCAN", "program": "dft", "known_error": "In our tests on 21 metals, its reflectance near 633 nm missed the measured one by 4 percentage points in the median, but by 19 to 28 in copper, TiN and AuAl₂, and in an earlier test by 38 in VN."}, "notes": ["The spectrum is that of independent particles, without local fields or spin–orbit coupling. The free electrons' damping isn't calculated, but taken as 0.1 eV. The transitions between bands are smeared by 0.1 eV, and their lifetimes, which would smooth peaks and dips, are left out.", "A reflectance is a flat surface's at normal incidence, and the colour is that of its mirror reflection in daylight. They and ε are means over polarisations. The film is free-standing and has that mean ε, and the sunlight is AM1.5G. The sphere is far smaller than the wavelength, and a value for a range is a mean over photon energy.", "The lowest plasmon is taken as the first energy at which ε₁ rises through zero with an ε₂ under 2, or under 5 if that zero is sharp."], "structure": {"cell": {"a": 4.801, "b": 4.381, "c": 8.346}, "sites": [["W", "4c", 0.1703, 0.25, 0.1569], ["Ir", "4c", 0.1571, 0.25, 0.8281], ["Ir", "4c", 0.1666, 0.25, 0.4932]], "relaxed_in": "r²SCAN", "starting_structure": "a calculated one from the Alexandria database"}, "values": {"unscreened_plasma_energy_of_free_electrons_eV": 2.96, "least_unscreened_plasma_energy_over_polarisations_eV": 2.74, "polarisation_of_plasmon_and_onset": "along a", "lowest_plasmon_eV": null, "interband_onset_eV": null, "reflectance_percent": {"450 nm": 61, "550 nm": 59, "633 nm": 58, "650 nm": 58}, "permittivity_at_633_nm": {"ε1": 17, "ε2": 34}, "interband_ε2": {"0.5 eV": 89, "0.75 eV": 69, "1 eV": 47, "1.25 eV": 34, "1.5 eV": 33, "2 eV": 34, "3 eV": 33, "5 eV": 16}, "colour_CIELAB": {"L*": 81, "a*": 0, "b*": -2, "C*": 2}, "sunlight_absorbed_by_an_opaque_piece_percent": 39, "daylight_through_a_10_nm_film_percent": 11, "width_of_hyperbolic_range_eV": 0.0, "absorption_of_a_small_sphere_in_water_um2_per_um3": {"400 to 700 nm": 6.3, "700 to 1350 nm": 3.0}, "mean_interband_ε2_from_800_to_2500_nm": 53}, "ground_state": {"method": "r²SCAN", "program": "dft", "energy_above_hull_meV_per_atom": 0, "magnetic_order": "none"}, "notes_on_the_results": {"notes": ["The free electrons' plasma energy is 2.96 eV (3.3 along a, 2.7 along b and 2.8 along c). The plasmon is given for light polarised along a, where the crystal conducts best. That polarisation's ε₁ first rises through zero at 0.24 eV, but with an ε₂ of 143 that is too damped to count as a plasmon. That polarisation has no plasmon up to 24 eV.", "Up to 8 eV, the mean ε₂ of the transitions between bands has a local peak of 93 at 0.6 eV. For light polarised along a, the ε₂ of the transitions between bands is already over 1 at 0.3 eV, the lowest energy that is looked at, so no onset is given.", "At 633 nm, depending on the polarisation, it reflects 56% along a, 63% along b and 55% along c, a contrast of 7 points by the unrounded values.", "The absorption of a small sphere of it in water has no strong, clear peak between 0.5 and 5 eV, but rises to 30 μm² per μm³ by 5 eV. The sphere's plasmon needs ε₁ near −3.5 and a small ε₂.", "From 0.56 eV to 1.29 eV, ε₁ is negative for one polarisation and positive for another, and that is the widest of several such stretches. But to count as hyperbolic it has to be larger in size than ε₂ in both, and no such range is 0.05 eV wide. Within that stretch it comes nearest at 1.08 eV, where ε is −13 + 48i along a, 21 + 40i along b and 18 + 34i along c."]}, "run_times": {"this_property": ["r²SCAN single point with independent-particle optics (12 atoms, 336 k-points, 168-point k-mesh for the optics, 212 bands, k·p interpolation between the k-points): 3.5 min on 4 vCPUs (AMD EPYC)."]}}